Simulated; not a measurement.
{"material": "amorphous HfO₂", "defect": "S in place of O", "method": "These results are calculated by density functional theory, in the hybrid HSE06 unless a key names another functional. The film is modelled by 6 periodic cells, with no surface, which were chosen from 12 for a low energy and a wide gap. First the learned potential PET-MAD-S 1.6 quenched them from the melt at about 70 K/ps, with springs to keep hot anions from pairing. r²SCAN then aged each by keeping whichever of over 100 local disturbances lowered it, and r²SCAN+rVV10 relaxed it to zero stress. Plain r²SCAN then relaxed its atoms once more. Each site is a random O atom of a cell. The film only relaxes about the defect, and isn't melted or annealed with it, so an impurity that was there during growth may be bonded otherwise. Our plane-wave PAW DFT code relaxed each charge at fixed volume and spin, first in r²SCAN (500 eV) from distorted starts and from the neighbouring charges' structures, and then in HSE06 (450 eV) from the best of those, at Γ. Spin–orbit coupling and zero-point motion are left out. Charged cells have Kumagai and Oba's correction, and vertical levels that of Gake et al., both in our own code, with the film's dielectric constants from perturbation theory in r²SCAN, at Γ in one to three of its cells.", "known_error": "In our tests, mostly on vacancies, H and main-group guests in oxides and nitrides, a site's thermodynamic level in HSE06 moved by 0.05 eV in VASP at the same structures (root mean square), by 0.2 in a cell four times as large, and by 0.2 with 60% more starts, which moved a mean of six sites by 0.1. Most hardly moved, and a few by 1 eV or more. Those starts moved HSE06's vertical levels by 0.4 eV, and formation energies in both HSE06 and r²SCAN by 0.2, apart from two sites in Si₃N₄. Where we compared them, HSE06's gaps of such cells lay from about 1.5 eV under measured ones (SiO₂ and AlN) to about 1 over (Nb₂O₅), so whether a level near an edge is in a real film's gap isn't settled.", "check_against_measurements": "In HSE06, eleven vertical levels in amorphous oxides were 0.9 eV from measured absorption, photoemission and detrapping energies (root mean square), which misses our bar of 0.6, though an absorption also has the attraction that these leave out. The error in a change was 1.2 eV, against 2.1 for predicting none. HSE06's thermodynamic levels in two silicate glasses failed against redox potentials in melts: under 80% of pairs were in order, and changes were worse than predicting none. A melt compensates each charge and these cells don't, and the errors follow the defect's charge, by about 1 eV for each unit.", "definitions": "A level is the Fermi level at which two relaxed charges are equal in energy, whatever barrier lies between them. A vertical level keeps the atoms of its first charge, and has no attraction between electron and hole. Each method's edges are its own highest filled and lowest empty levels of the same cell with nothing added. They can be tail states, and they and the film's own traps can lie on the miscoordinated atoms that a fast quench leaves. U is the level at which a charge gains an electron less that at which it loses one. It is given only at sites where every carrier is on or beside the defect, so its mean needn't be the difference of the mean levels. A carrier counts as spread if under about half of it lies in a sphere of 15 atoms' volume. So small a cell can't hold a shallow, hydrogen-like state. A state with no unpaired electron is spin-restricted. Each method has its own state of each charge, which is the lowest that it found, except that one with a spread carrier has to be 0.7 eV lower to count, and one with a carrier trapped elsewhere 0.5 eV. Charges that weren't tried can be lower, as the film itself can trap further carriers. A bond is any contact within 0.45 Å of the covalent radii's sum that no third atom bridges at over 80°. Formation energies have the Fermi level at the method's own valence edge, and exchange atoms with orthorhombic S₈ and O₂ molecules. They leave out what the glass itself gained, where undoing the defect shows a gain. An atom's spin or share is that in its Voronoi cell.", "charges_tried": ["+2", "+1", "0", "−1"], "site": "2 of 6", "place_angstrom": [6.36, 8.0, 1.96], "bonds_of_the_O_that_was_there_in_r2scan": "Hf at 2.05, Hf at 2.11, Hf at 2.20, Hf at 2.50 Å", "the_host_cells_atoms_by_number_of_bonds_in_r2scan": {"Hf": {"6": 9, "7": 20, "8": 6, "9": 1}, "O": {"2": 1, "3": 37, "4": 32, "5": 2}}, "structure_before_relaxing_made_from_the_r2scan_host": {"lattice_angstrom": [[10.716, 0.198, -0.135], [0.195, 10.856, 0.181], [-0.131, 0.181, 10.721]], "positions_angstrom": {"Hf1": [1.67, 3.96, 5.41], "Hf2": [6.84, 9.04, 3.73], "Hf3": [1.4, 0.49, 5.13], "Hf4": [10.37, 1.7, 2.47], "Hf5": [6.75, 5.89, 2.44], "Hf6": [5.94, 1.47, 8.75], "Hf7": [9.3, 11.17, 10.78], "Hf8": [10.06, 5.91, 7.61], "Hf9": [9.34, 3.9, 4.69], "Hf10": [2.89, 4.46, 9.14], "Hf11": [5.9, 4.32, 7.35], "Hf12": [5.94, 4.17, 10.67], "Hf13": [2.96, 1.64, 7.52], "Hf14": [10.06, 9.2, 4.92], "Hf15": [5.26, 6.97, 9.06], "Hf16": [3.14, 9.58, 9.57], "Hf17": [7.66, 6.71, 5.67], "Hf18": [6.6, 9.41, 0.5], "Hf19": [2.44, 4.19, 1.81], "Hf20": [4.82, 9.37, 6.46], "Hf21": [9.97, 4.2, 0.06], "Hf22": [1.61, 8.99, 2.24], "Hf23": [10.19, 6.52, 2.88], "Hf24": [7.77, 9.19, 8.01], "Hf25": [6.88, 1.93, 2.2], "Hf26": [0.23, 10.12, 8.13], "Hf27": [4.4, 6.13, 4.87], "Hf28": [4.11, 7.13, 1.28], "Hf29": [2.0, 7.46, 6.84], "Hf30": [1.72, 1.21, 0.14], "Hf31": [8.98, 7.84, 10.76], "Hf32": [9.47, 2.66, 7.6], "Hf33": [4.57, 2.64, 4.63], "Hf34": [1.31, 6.86, 10.36], "Hf35": [4.22, 10.75, 2.73], "Hf36": [7.54, 0.67, 5.51], "O37": [5.91, 6.32, 6.53], "O38": [1.08, 9.46, 6.24], "O39": [8.3, 10.36, 4.19], "O40": [10.89, 7.74, 1.1], "O41": [1.42, 5.94, 8.25], "O42": [3.9, 3.96, 0.49], "O43": [8.36, 4.91, 6.44], "O44": [4.77, 8.72, 10.52], "O45": [1.63, 2.27, 1.87], "O46": [2.92, 12.92, 5.52], "O47": [9.86, 4.17, 8.78], "O48": [5.77, 6.01, 0.48], "O49": [3.08, 4.05, 3.8], "O50": [10.38, 2.18, 0.23], "O51": [2.34, 2.45, 9.4], "O52": [8.77, 2.79, 3.06], "O53": [10.02, 6.48, 9.68], "O54": [5.26, 10.09, 4.49], "O55": [4.22, 5.5, 7.98], "O56": [8.57, 6.46, 1.55], "O57": [6.48, 1.84, 4.32], "O58": [3.57, 8.38, 7.98], "O59": [6.67, 10.97, 7.29], "O60": [7.33, 10.84, 9.79], "O61": [0.13, 5.08, 4.43], "O62": [7.0, 8.8, 5.87], "O63": [0.42, 2.4, 4.34], "O64": [8.83, 2.14, 5.75], "O65": [1.35, 4.74, 10.56], "O66": [10.68, 10.97, 4.02], "O67": [7.37, 2.75, 7.96], "O68": [8.59, 9.35, 1.06], "O69": [3.64, 8.67, 2.54], "O70": [2.53, 3.62, 7.25], "O71": [4.54, 1.8, 2.78], "O72": [8.55, 0.98, 1.52], "O73": [10.65, 4.05, 6.44], "O74": [2.51, 5.83, 5.66], "O75": [3.22, 0.0, 0.67], "O76": [6.55, 5.36, 8.98], "O77": [4.63, 5.95, 2.85], "O78": [8.79, 7.82, 4.11], "O79": [1.26, 8.44, 8.75], "O80": [4.18, 0.38, 8.78], "O81": [0.54, 10.55, 1.32], "O82": [3.32, 10.74, 6.54], "O83": [2.19, -0.24, 3.37], "O84": [8.21, 5.38, 3.88], "O85": [5.37, 4.34, 5.25], "O86": [2.31, 6.24, 1.68], "O87": [6.34, 3.89, 2.11], "O88": [6.27, 7.04, 4.18], "O89": [4.9, 2.24, 6.76], "O90": [5.87, 8.63, 8.04], "O91": [10.81, 4.87, 1.8], "O92": [6.27, 1.91, 0.17], "O93": [0.72, 1.14, 7.0], "O94": [8.09, 4.01, 0.23], "O95": [6.27, 10.57, 2.16], "O96": [10.72, 7.36, 6.23], "O97": [2.37, 8.43, 0.4], "O98": [3.75, 7.97, 5.53], "O99": [9.25, 10.14, 6.7], "O100": [8.51, 7.34, 7.49], "O101": [0.61, 8.02, 3.7], "O102": [9.55, 9.42, 9.36], "O103": [4.92, 3.32, 8.99], "O104": [7.22, 8.08, 9.89], "O105": [3.35, 6.57, 10.04], "O106": [1.63, 10.9, 9.43], "O107": [9.58, 1.03, 8.72], "S108": [6.36, 8.0, 1.96]}}, "gap_in_hse06_ev": 5.43, "gap_in_r2scan_ev": 4.33, "levels": [{"charges": "+2/+1", "above_valence_edge_in_hse06_ev": 3.11, "below_conduction_edge_in_hse06_ev": 2.32, "above_valence_edge_in_r2scan_ev": 2.22}, {"charges": "+1/0", "above_valence_edge_in_hse06_ev": 1.97, "below_conduction_edge_in_hse06_ev": 3.46, "above_valence_edge_in_r2scan_ev": 1.27}, {"charges": "0/−1", "above_valence_edge_in_hse06_ev": 4.66, "below_conduction_edge_in_hse06_ev": 0.77, "above_valence_edge_in_r2scan_ev": 3.87, "notes_on_hse06": ["Here a carrier lies mainly on the film's atoms beyond the defect's first neighbours at charge −1, in a trap that the film has anyway or that the defect made."]}, {"charges": "+2/0", "above_valence_edge_in_hse06_ev": 2.54, "below_conduction_edge_in_hse06_ev": 2.89, "above_valence_edge_in_r2scan_ev": 1.75}], "vertical_levels": [{"from_charge": "+2", "to_charge": "+1", "above_valence_edge_in_hse06_ev": 5.01, "below_conduction_edge_in_hse06_ev": 0.43}, {"from_charge": "+1", "to_charge": "+2", "above_valence_edge_in_hse06_ev": 0.77, "below_conduction_edge_in_hse06_ev": 4.66}, {"from_charge": "+1", "to_charge": "0", "above_valence_edge_in_hse06_ev": 3.58, "below_conduction_edge_in_hse06_ev": 1.85}, {"from_charge": "0", "to_charge": "+1", "above_valence_edge_in_hse06_ev": 0.66, "below_conduction_edge_in_hse06_ev": 4.77}], "u_by_charge_in_hse06_ev": {"+1": -1.14}, "states_in_hse06": [{"charge": "+2", "unpaired_electrons": 0, "carriers": "on or beside the defect", "lowest_of_the_charges_tried_at_fermi_levels": "below 2.54 eV", "formation_energy_in_r2scan_ev": 0.83, "correction_included_in_hse06_ev": 0.41, "bonds_of_the_added_S": "O at 1.65, Hf at 2.57, Hf at 2.66, Hf at 2.83 Å", "new_bonds_between_anions": ["O88–S108 at 1.65 Å"], "unpaired_electrons_tried_in_either_method": [0, 2], "starts": {"HSE06": 1, "r²SCAN": 16}, "largest_force_ev_per_angstrom": 0.028, "relaxed_positions_of_atoms_that_moved_over_0.15_angstrom": {"Hf1": [1.89, 4.16, 5.42], "Hf2": [7.0, 9.48, 4.07], "Hf3": [1.09, 0.6, 4.95], "Hf4": [10.28, 2.21, 2.31], "Hf5": [7.49, 5.06, 2.08], "Hf6": [5.91, 1.2, 8.66], "Hf7": [8.89, 11.59, 10.8], "Hf9": [9.47, 4.15, 4.73], "Hf11": [5.22, 4.3, 7.26], "Hf12": [5.89, 3.86, 10.54], "Hf13": [2.57, 1.6, 7.65], "Hf14": [10.39, 9.01, 5.01], "Hf15": [5.35, 6.84, 9.34], "Hf16": [3.51, 9.78, 9.87], "Hf19": [2.4, 3.86, 1.71], "Hf20": [4.96, 9.45, 6.76], "Hf21": [9.96, 4.49, -0.03], "Hf22": [1.57, 9.2, 2.01], "Hf23": [11.01, 6.4, 2.56], "Hf24": [7.9, 9.21, 7.92], "Hf25": [6.8, 1.68, 2.55], "Hf27": [4.39, 6.33, 4.84], "Hf28": [4.08, 6.87, 1.43], "Hf29": [2.21, 7.52, 7.0], "Hf30": [1.25, 1.04, -0.06], "Hf31": [9.08, 8.06, 10.82], "Hf32": [9.73, 2.6, 7.61], "Hf33": [4.4, 2.53, 4.55], "Hf34": [1.36, 6.96, 10.2], "Hf35": [4.15, 10.53, 2.88], "Hf36": [7.22, 1.53, 5.87], "O37": [5.98, 5.9, 6.09], "O38": [1.36, 9.59, 6.32], "O39": [7.71, 11.27, 4.37], "O40": [11.06, 7.89, 0.97], "O42": [3.87, 3.73, 0.34], "O43": [8.7, 5.15, 6.33], "O44": [4.84, 8.41, 10.76], "O45": [1.59, 2.02, 1.65], "O46": [3.04, 12.48, 5.74], "O48": [5.78, 5.7, 0.51], "O49": [2.77, 3.53, 3.65], "O50": [10.12, 2.39, 0.21], "O51": [1.88, 2.56, 9.32], "O52": [8.72, 3.38, 2.91], "O54": [5.1, 10.26, 4.72], "O55": [4.05, 5.78, 7.96], "O56": [9.25, 6.18, 1.46], "O57": [6.45, 2.65, 4.33], "O58": [3.58, 8.61, 8.2], "O59": [6.67, 10.83, 7.19], "O60": [7.45, 10.6, 9.56], "O61": [0.31, 5.16, 4.38], "O62": [6.83, 8.73, 5.98], "O64": [8.99, 2.42, 5.72], "O66": [10.49, 10.82, 4.08], "O67": [7.72, 2.11, 7.87], "O68": [8.54, 9.56, 1.01], "O70": [2.89, 3.59, 7.28], "O71": [4.63, 1.59, 2.78], "O72": [8.6, 1.11, 1.82], "O73": [10.93, 4.09, 6.46], "O74": [2.46, 6.05, 5.53], "O75": [2.76, -0.19, 0.82], "O76": [6.32, 5.08, 8.84], "O77": [4.46, 5.7, 2.99], "O78": [8.67, 8.28, 4.35], "O79": [1.15, 8.31, 8.7], "O80": [4.9, 0.08, 10.15], "O81": [0.27, 10.55, 1.12], "O82": [4.27, 11.12, 7.98], "O84": [8.12, 5.57, 3.96], "O85": [4.26, 4.34, 5.38], "O86": [2.13, 6.0, 1.88], "O87": [6.24, 3.49, 1.88], "O88": [6.1, 7.51, 3.97], "O89": [5.42, 2.31, 6.54], "O90": [6.0, 8.43, 8.21], "O91": [10.96, 4.31, 1.85], "O92": [6.96, 1.76, -0.19], "O94": [8.02, 4.3, 0.26], "O95": [6.23, 10.4, 2.26], "O96": [10.92, 7.42, 6.24], "O97": [2.5, 8.33, 0.36], "O98": [3.87, 8.06, 5.78], "O99": [9.42, 10.03, 6.72], "O101": [0.75, 8.03, 3.57], "O103": [4.82, 2.99, 8.94], "O104": [7.22, 7.84, 10.25], "O105": [3.35, 6.37, 10.2], "O106": [1.95, 10.89, 9.18], "O107": [10.04, 1.05, 9.0], "S108": [6.5, 7.41, 2.37]}}, {"charge": "+1", "unpaired_electrons": 1, "carriers": "on or beside the defect", "formation_energy_in_r2scan_ev": 3.04, "correction_included_in_hse06_ev": 0.12, "bonds_of_the_added_S": "O at 2.13, Hf at 2.57, Hf at 2.59, Hf at 2.60, Hf at 2.75 Å", "atoms_with_most_spin": [{"atom": "S108", "spin": 0.44}, {"atom": "O88", "spin": 0.35, "from_the_added_atom_angstrom": 2.1, "bonds": "Hf at 2.08, Hf at 2.10, S at 2.13, Hf at 2.21 Å"}], "unpaired_electrons_tried_in_either_method": [1], "starts": {"HSE06": 1, "r²SCAN": 18}, "largest_force_ev_per_angstrom": 0.04, "relaxed_positions_of_atoms_that_moved_over_0.15_angstrom": {"Hf1": [1.9, 4.17, 5.42], "Hf2": [6.94, 9.38, 4.02], "Hf3": [1.08, 0.6, 4.94], "Hf4": [10.28, 2.23, 2.31], "Hf5": [7.44, 5.13, 2.08], "Hf6": [5.91, 1.21, 8.64], "Hf7": [8.89, 11.6, 10.79], "Hf9": [9.46, 4.16, 4.72], "Hf11": [5.22, 4.27, 7.26], "Hf12": [5.91, 3.85, 10.55], "Hf13": [2.55, 1.6, 7.64], "Hf14": [10.35, 9.03, 5.02], "Hf15": [5.37, 6.82, 9.31], "Hf16": [3.51, 9.79, 9.84], "Hf19": [2.42, 3.88, 1.71], "Hf20": [4.94, 9.47, 6.72], "Hf21": [9.97, 4.51, -0.02], "Hf22": [1.58, 9.21, 1.99], "Hf23": [11.04, 6.41, 2.56], "Hf25": [6.8, 1.65, 2.55], "Hf27": [4.45, 6.33, 4.84], "Hf28": [4.14, 6.89, 1.44], "Hf29": [2.18, 7.55, 6.96], "Hf30": [1.25, 1.06, -0.06], "Hf31": [9.07, 8.06, 10.84], "Hf32": [9.71, 2.62, 7.59], "Hf33": [4.41, 2.52, 4.56], "Hf34": [1.37, 6.98, 10.19], "Hf35": [4.14, 10.56, 2.85], "Hf36": [7.23, 1.47, 5.84], "O37": [5.99, 5.86, 6.17], "O38": [1.35, 9.6, 6.31], "O39": [7.67, 11.21, 4.34], "O40": [11.07, 7.89, 0.95], "O42": [3.89, 3.74, 0.34], "O43": [8.7, 5.14, 6.33], "O44": [4.85, 8.41, 10.69], "O45": [1.61, 2.04, 1.64], "O46": [3.04, 12.48, 5.74], "O48": [5.81, 5.72, 0.5], "O49": [2.78, 3.55, 3.65], "O50": [10.13, 2.41, 0.21], "O51": [1.89, 2.58, 9.32], "O52": [8.76, 3.42, 2.9], "O54": [5.06, 10.26, 4.69], "O55": [4.07, 5.75, 7.99], "O56": [9.28, 6.18, 1.46], "O57": [6.46, 2.62, 4.33], "O58": [3.52, 8.66, 8.16], "O59": [6.65, 10.83, 7.21], "O60": [7.45, 10.63, 9.55], "O61": [0.31, 5.17, 4.38], "O62": [6.88, 8.79, 6.01], "O64": [8.98, 2.41, 5.7], "O66": [10.47, 10.84, 4.1], "O67": [7.72, 2.12, 7.86], "O68": [8.54, 9.59, 0.99], "O70": [2.89, 3.59, 7.28], "O71": [4.61, 1.62, 2.77], "O72": [8.61, 1.13, 1.82], "O73": [10.93, 4.09, 6.46], "O74": [2.47, 6.05, 5.53], "O75": [2.77, -0.17, 0.81], "O76": [6.33, 5.05, 8.85], "O77": [4.53, 5.7, 2.97], "O78": [8.67, 8.26, 4.35], "O79": [1.12, 8.31, 8.68], "O80": [4.9, 0.09, 10.13], "O81": [0.28, 10.56, 1.12], "O82": [4.25, 11.13, 7.96], "O84": [8.09, 5.56, 3.97], "O85": [4.29, 4.33, 5.37], "O86": [2.17, 6.02, 1.91], "O87": [6.26, 3.5, 1.89], "O88": [6.06, 7.48, 4.21], "O89": [5.43, 2.29, 6.53], "O90": [5.93, 8.4, 8.14], "O91": [10.99, 4.33, 1.85], "O92": [6.97, 1.77, -0.19], "O94": [8.02, 4.33, 0.27], "O95": [6.22, 10.44, 2.22], "O96": [10.9, 7.42, 6.22], "O97": [2.5, 8.36, 0.33], "O98": [3.84, 8.06, 5.77], "O99": [9.4, 10.03, 6.74], "O101": [0.74, 8.06, 3.56], "O103": [4.81, 2.98, 8.95], "O104": [7.28, 7.93, 10.01], "O105": [3.36, 6.38, 10.21], "O106": [1.94, 10.91, 9.18], "O107": [10.04, 1.08, 8.99], "S108": [6.69, 7.58, 2.18]}}, {"charge": "0", "unpaired_electrons": 0, "lowest_of_the_charges_tried_at_fermi_levels": "above 2.54 eV and below 4.66 eV", "formation_energy_in_r2scan_ev": 4.32, "bonds_of_the_added_S": "Hf at 2.50, Hf at 2.54, Hf at 2.55, Hf at 2.80, Hf at 2.96 Å", "unpaired_electrons_tried_in_either_method": [0], "starts": {"HSE06": 1, "r²SCAN": 12}, "largest_force_ev_per_angstrom": 0.024, "relaxed_positions_of_atoms_that_moved_over_0.15_angstrom": {"Hf1": [1.9, 4.16, 5.43], "Hf2": [6.93, 9.28, 3.98], "Hf3": [1.08, 0.58, 4.96], "Hf4": [10.29, 2.24, 2.33], "Hf5": [7.41, 5.15, 2.1], "Hf6": [5.9, 1.22, 8.63], "Hf7": [8.89, 11.64, 10.78], "Hf9": [9.44, 4.17, 4.74], "Hf10": [2.77, 4.48, 9.23], "Hf11": [5.19, 4.24, 7.27], "Hf12": [5.9, 3.86, 10.56], "Hf13": [2.54, 1.6, 7.65], "Hf14": [10.34, 9.02, 5.04], "Hf15": [5.34, 6.82, 9.28], "Hf16": [3.5, 9.77, 9.83], "Hf18": [6.58, 9.48, 0.35], "Hf19": [2.42, 3.87, 1.72], "Hf20": [4.96, 9.45, 6.69], "Hf21": [9.96, 4.52, 0.01], "Hf22": [1.57, 9.21, 2.0], "Hf23": [11.08, 6.41, 2.58], "Hf25": [6.78, 1.61, 2.54], "Hf27": [4.48, 6.34, 4.85], "Hf28": [4.18, 6.88, 1.44], "Hf29": [2.18, 7.54, 6.97], "Hf30": [1.26, 1.06, -0.05], "Hf31": [8.98, 8.03, 10.94], "Hf32": [9.7, 2.63, 7.59], "Hf33": [4.41, 2.51, 4.56], "Hf34": [1.34, 7.0, 10.2], "Hf35": [4.14, 10.55, 2.85], "Hf36": [7.24, 1.43, 5.82], "O37": [5.99, 5.79, 6.21], "O38": [1.35, 9.6, 6.33], "O39": [7.64, 11.17, 4.32], "O40": [11.05, 7.9, 0.97], "O42": [3.89, 3.75, 0.34], "O43": [8.69, 5.14, 6.36], "O44": [4.87, 8.41, 10.67], "O45": [1.63, 2.03, 1.65], "O46": [3.03, 12.49, 5.74], "O48": [5.79, 5.72, 0.49], "O49": [2.79, 3.56, 3.65], "O50": [10.15, 2.43, 0.23], "O51": [1.89, 2.58, 9.33], "O52": [8.8, 3.46, 2.9], "O54": [5.05, 10.25, 4.68], "O55": [4.03, 5.75, 7.99], "O56": [9.34, 6.12, 1.5], "O57": [6.46, 2.59, 4.32], "O58": [3.54, 8.63, 8.17], "O59": [6.63, 10.83, 7.22], "O60": [7.46, 10.66, 9.53], "O61": [0.3, 5.17, 4.4], "O62": [6.97, 8.86, 6.02], "O64": [8.98, 2.4, 5.69], "O66": [10.46, 10.84, 4.12], "O67": [7.72, 2.12, 7.85], "O68": [8.57, 9.67, 0.95], "O70": [2.89, 3.59, 7.29], "O71": [4.59, 1.61, 2.76], "O72": [8.61, 1.17, 1.82], "O73": [10.92, 4.09, 6.47], "O74": [2.47, 6.03, 5.54], "O75": [2.77, -0.17, 0.81], "O76": [6.3, 5.04, 8.86], "O77": [4.64, 5.72, 2.96], "O78": [8.69, 8.22, 4.36], "O79": [1.14, 8.31, 8.69], "O80": [4.88, 0.09, 10.09], "O81": [0.29, 10.58, 1.15], "O82": [4.23, 11.12, 7.93], "O84": [8.03, 5.54, 4.0], "O85": [4.28, 4.31, 5.37], "O86": [2.22, 6.02, 1.94], "O87": [6.27, 3.48, 1.9], "O88": [6.01, 7.49, 4.39], "O89": [5.43, 2.27, 6.52], "O90": [5.92, 8.31, 8.03], "O91": [11.04, 4.32, 1.87], "O92": [6.96, 1.78, -0.18], "O94": [8.01, 4.36, 0.28], "O95": [6.2, 10.44, 2.19], "O96": [10.91, 7.42, 6.24], "O97": [2.49, 8.36, 0.34], "O98": [3.79, 8.07, 5.77], "O99": [9.41, 10.04, 6.76], "O101": [0.76, 8.06, 3.58], "O103": [4.8, 2.97, 8.96], "O105": [3.34, 6.39, 10.22], "O106": [1.93, 10.91, 9.19], "O107": [10.04, 1.1, 9.0], "S108": [6.97, 7.66, 2.02]}}, {"charge": "−1", "unpaired_electrons": 1, "carriers": "some trapped elsewhere in the film", "lowest_of_the_charges_tried_at_fermi_levels": "above 4.66 eV", "formation_energy_in_r2scan_ev": 8.19, "correction_included_in_hse06_ev": 0.02, "bonds_of_the_added_S": "Hf at 2.51, Hf at 2.54, Hf at 2.55, Hf at 2.81, Hf at 2.94 Å", "atoms_with_most_spin": [{"atom": "Hf34", "spin": 0.22, "from_the_added_atom_angstrom": 5.8, "bonds": "O at 2.08, O at 2.12, O at 2.14, O at 2.18, O at 2.19, O at 2.21, O at 2.27, O at 2.43 Å"}, {"atom": "Hf23", "spin": 0.22, "from_the_added_atom_angstrom": 4.3, "bonds": "O at 2.04, O at 2.05, O at 2.07, O at 2.13, O at 2.17, O at 2.18 Å"}, {"atom": "Hf21", "spin": 0.15, "from_the_added_atom_angstrom": 4.8, "bonds": "O at 2.02, O at 2.08, O at 2.13, O at 2.15, O at 2.16, O at 2.19, O at 2.25 Å"}], "other_minima": [{"uncorrected_energy_over_this_in_hse06_ev": 0.38, "unpaired_electrons": 1}], "unpaired_electrons_tried_in_either_method": [1], "starts": {"HSE06": 3, "r²SCAN": 16}, "largest_force_ev_per_angstrom": 0.014, "relaxed_positions_of_atoms_that_moved_over_0.15_angstrom": {"Hf1": [1.86, 4.2, 5.4], "Hf2": [6.96, 9.32, 3.99], "Hf3": [1.04, 0.58, 4.98], "Hf4": [10.27, 2.28, 2.3], "Hf5": [7.37, 5.2, 2.09], "Hf6": [5.85, 1.24, 8.61], "Hf7": [8.86, 11.68, 10.78], "Hf9": [9.42, 4.2, 4.72], "Hf11": [5.12, 4.28, 7.25], "Hf12": [5.9, 3.89, 10.56], "Hf13": [2.52, 1.6, 7.63], "Hf14": [10.4, 8.96, 5.06], "Hf15": [5.29, 6.88, 9.27], "Hf16": [3.4, 9.73, 9.9], "Hf17": [7.58, 6.82, 5.62], "Hf18": [6.54, 9.53, 0.34], "Hf19": [2.42, 3.86, 1.7], "Hf20": [4.96, 9.47, 6.68], "Hf21": [9.98, 4.6, 0.04], "Hf22": [1.53, 9.24, 2.05], "Hf23": [11.03, 6.41, 2.47], "Hf25": [6.76, 1.66, 2.54], "Hf26": [0.23, 9.99, 8.24], "Hf27": [4.46, 6.38, 4.86], "Hf28": [4.17, 6.91, 1.44], "Hf29": [2.24, 7.46, 7.11], "Hf30": [1.22, 1.08, -0.06], "Hf31": [8.94, 8.07, 10.93], "Hf32": [9.69, 2.64, 7.6], "Hf33": [4.37, 2.54, 4.55], "Hf35": [4.13, 10.55, 2.87], "Hf36": [7.21, 1.48, 5.82], "O37": [5.98, 5.77, 6.18], "O38": [1.35, 9.61, 6.38], "O39": [7.63, 11.22, 4.32], "O40": [10.96, 8.02, 1.02], "O42": [3.9, 3.75, 0.35], "O43": [8.68, 5.17, 6.35], "O44": [4.85, 8.43, 10.68], "O45": [1.62, 2.04, 1.64], "O46": [2.99, 12.52, 5.72], "O48": [5.79, 5.75, 0.51], "O49": [2.75, 3.58, 3.64], "O50": [10.13, 2.45, 0.21], "O51": [1.92, 2.57, 9.33], "O52": [8.75, 3.47, 2.9], "O53": [9.94, 6.63, 9.67], "O54": [5.05, 10.28, 4.69], "O55": [3.97, 5.85, 7.91], "O56": [9.23, 6.16, 1.49], "O57": [6.42, 2.62, 4.32], "O58": [3.6, 8.63, 8.23], "O60": [7.43, 10.7, 9.52], "O61": [0.27, 5.18, 4.36], "O62": [7.0, 8.92, 6.0], "O64": [8.95, 2.44, 5.7], "O66": [10.46, 10.76, 4.13], "O67": [7.7, 2.14, 7.86], "O68": [8.53, 9.72, 0.93], "O70": [2.88, 3.61, 7.28], "O71": [4.55, 1.64, 2.76], "O72": [8.58, 1.2, 1.82], "O73": [10.91, 4.1, 6.46], "O74": [2.45, 6.05, 5.55], "O75": [2.73, -0.18, 0.83], "O76": [6.22, 5.1, 8.84], "O77": [4.61, 5.75, 2.98], "O78": [8.71, 8.22, 4.37], "O80": [4.81, 0.09, 10.04], "O81": [0.26, 10.62, 1.17], "O82": [4.22, 11.15, 7.85], "O84": [7.99, 5.57, 4.0], "O85": [4.24, 4.34, 5.35], "O86": [2.21, 6.03, 1.84], "O87": [6.23, 3.51, 1.89], "O88": [5.99, 7.54, 4.41], "O89": [5.42, 2.32, 6.52], "O90": [5.94, 8.27, 7.96], "O91": [11.0, 4.31, 1.89], "O92": [6.9, 1.79, -0.17], "O94": [7.99, 4.36, 0.28], "O96": [10.96, 7.42, 6.33], "O97": [2.49, 8.3, 0.45], "O98": [3.77, 8.08, 5.82], "O99": [9.42, 10.03, 6.77], "O101": [0.79, 8.03, 3.6], "O103": [4.78, 3.0, 8.94], "O105": [3.36, 6.38, 10.21], "O106": [1.93, 10.92, 9.19], "O107": [10.04, 1.09, 9.0], "S108": [6.94, 7.71, 2.02]}}]}